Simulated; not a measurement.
{"formula": "MgZr2Co3", "space_group": "P4/mmm", "property": "magnetic ground state among collinear orders", "method": {"name": "r²SCAN", "program": "dft", "known_error": "On metals of V to Ni other than oxides and halides in our tests, it told rightly whether a magnet has a net moment or is an antiferromagnet in 82 of 96, made strong magnets' net moments 14% too large on average, and gave moments to 13 of 22 that have no magnetic order. Its competing phases and elements may have used any of our builds. Put on one zero, their energies agreed within 0.13 meV per atom in nine of ten, but about one magnetic run in fifty ended in another state."}, "notes": ["The moments are spins alone, and a site's is that within a sphere whose radius is about 0.4 of its atom's shortest bond.", "A label such as Co1 counts that element's sites, in the structure's order.", "r²SCAN puts the magnetic metals Cr, Fe and Co too low in energy beside many of their compounds, so one that has been made can seem unstable, most of all where that element is among its competing phases.", "Plain r²SCAN's moments in the antiferromagnetic metals that we tested were about right where the measured ones are large, but 1 to 2 μB too high where those are about 2 μB or less. Plain r²SCAN also gives moments, small or large, to many metals that have no magnetic order."], "caution": "Some of these results are doubtful; see the notes after them.", "structure": {"cell": {"a": 3.187, "c": 9.389}, "sites": [["Mg", "1a", 0, 0, 0], ["Zr", "2g", 0, 0, 0.3251], ["Co", "1d", 0.5, 0.5, 0.5], ["Co", "2h", 0.5, 0.5, 0.1711]], "relaxed_in": "r²SCAN", "starting_structure": "a calculated one from the Alexandria database"}, "values": {"magnetic_order": "antiferromagnetic", "kind_of_order_is_decided_in_this_method": true, "net_moment_μB_per_formula_unit": 0.0, "site_moments_μB": {"Zr": [0.11, -0.11], "Co1": [1.54, -1.54], "Co2": [1.35, -1.35]}, "list_of_orders": [{"order": "the ground state's order (spins opposed in all of the Co1–Co2 pairs at 3.09 Å, none of the Co1–Co1 pairs at 3.17 Å and all of the Co2–Co2 pairs at 3.28 Å)", "energy_meV_per_magnetic_atom": -42}, {"order": "spins opposed in half of the Co1–Co2 pairs at 3.09 Å, none of the Co1–Co1 pairs at 3.17 Å and all of the Co2–Co2 pairs at 3.28 Å", "energy_meV_per_magnetic_atom": -30}, {"order": "spins opposed in none of the Co1–Co2 pairs at 3.09 Å, none of the Co1–Co1 pairs at 3.17 Å and all of the Co2–Co2 pairs at 3.28 Å", "energy_meV_per_magnetic_atom": -29}, {"order": "parallel spins", "energy_meV_per_magnetic_atom": 0}]}, "ground_state": {"method": "r²SCAN", "program": "dft", "energy_above_hull_meV_per_atom": 57}, "notes_on_the_results": {"notes": ["By their coarse meshes of k-points, the list's energies can be several meV off.", "Spins are opposed in all of the Co1–Co2 pairs at 3.09 Å and in none of the Co1–Co1 pairs at 3.19 Å. The spins form alternating (001) layers, 3.2 Å apart.", "This is the lowest state found from 14 collinear starts. The list's distances and energies, per Co, are from rougher runs with fewer k-points, on the structure relaxed from parallel spins. With the two compared states relaxed and with the full k-points, this state lies 45 meV per Co below parallel spins. The list leaves out further states, from +19.9 up."]}}